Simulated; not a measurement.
{"formula": "MoTe2", "space_group": "R3m", "property": "point defect", "of": {"defect": "F on Te's site", "site": ["Te", "3a", 0, 0, 0.2494]}, "method": {"name": "DD-RSH-CAM supercell at one k-point, with the atoms held where r²SCAN+rVV10 left them after a search in PBEsol, and corrected for its size", "program": "VASP 6.6.1, with our DFT code for the band gap and the permittivities, and pydefect 0.10.1 for the correction", "known_error": "Seventeen donors' levels were 0.19 eV from measured ones on average, but the six deeper than 0.1 eV were 0.4 off and the worst 1.7."}, "notes": ["Only the nearest neighbours are listed, so longer bonds may be left out.", "The remaining notes are on the crystal's structure and ground state.", "Without spin–orbit coupling, a narrow gap in r²SCAN+rVV10 of a compound of Sb, Te, Hg or Tl can be too wide as well as too narrow."], "caution": "Some of these results are doubtful; see the notes after them.", "structure": {"cell": {"a": 3.546, "c": 21.336}, "sites": [["Mo", "3a", 0, 0, 0], ["Te", "3a", 0, 0, 0.2494], ["Te", "3a", 0, 0, 0.4174]], "relaxed_in": "r²SCAN+rVV10", "starting_structure": "a calculated one from the Alexandria database"}, "values": {"host_band_gap_eV": 1.18, "stable_charges": null, "transition_levels": [{"charges": "+1/0", "above_valence_band_eV": null, "below_conduction_band_eV": null}]}, "ground_state": {"method": "r²SCAN+rVV10", "program": "our DFT code", "energy_above_hull_meV_per_atom": 0, "magnetic_order": "none"}, "notes_on_the_results": {"notes": ["Charges from +1 to −1 were calculated, in a supercell of 48 atoms whose images lie 10.8 Å apart. There, at one mean-value k-point, away from Γ, VASP relaxed ten defect structures with PBEsol, and then, with r²SCAN+rVV10, the best at each charge that the defect held. A relaxation stops, often at its first step in the second functional, once it is predicted to gain under 4 meV more in the first or 8 meV in the second, and that gain is counted. One that runs out of steps may have up to 50 meV left. The size correction (after Kumagai and Oba) uses a static permittivity of 9 to 20 by axis. Of two sites it is on the one that is lowest at a charge of +1, by 0.02 eV in PBEsol. Its other charges were started only there, and on another site its levels may differ.", "VASP then ran DD-RSH-CAM on three of the defect's structures and on the perfect cell, with the atoms held. Those are the states that were stable in r²SCAN or might become so, and the hybrid hasn't tested any other charge. The valence-band top is the perfect cell's highest level, moved by r²SCAN's step from its k-point to the true top, and the gap of 1.2 eV is DD-RSH-CAM's by our DFT code. These values leave out spin–orbit coupling, which narrows the ground state's gap by 0.02 eV. DD-RSH-CAM's share of exact exchange falls from 100% at short range to 6% at long range, which is the inverse of the crystal's electronic permittivity, and is half way between at 0.4 Å. Where a band edge is made of d levels whose shell isn't full, DD-RSH-CAM's gap can be far too wide: by 1 to 3 eV in the monoxides from MnO to NiO (Liu et al., 2020, J. Phys.: Condens. Matter 32, 015502). In our tests it is 0.7 eV too wide in TiO₂, whose shell is empty, and in LiCoO₂, whose cobalt has no moment, it is 6.5 eV where HSE06 gives 4.2.", "As the Fermi level rises through the gap, the defect's charge seems to go from +1 to 0. (+1/0) isn't settled, and came out 0.48 eV above the valence-band top and 0.70 eV below the conduction-band bottom. No negative state was found to be stable in the gap (though the crossing (0/−1) lies only 0.13 eV inside the conduction band).", "Counting from the valence-band top, the study from r²SCAN+rVV10's energies, in HSE06's gap of 1.2 eV, has (+1/0) at 0.78 eV; (0/−1) at 1.22 eV. That puts (+1/0) 0.46 eV and (0/−1) 0.02 eV below HSE06's conduction-band bottom.", "At a charge of +1, it has 3 Mo at 2.25 Å, where Te had 3 Mo at 2.72 Å, and lies 0.7 Å off the site. At a charge of 0, with one unpaired electron and 31% of the atoms' spin on one Mo, it has 3 Mo at 2.18 to 2.87 Å, where Te had 3 Mo at 2.72 Å, and lies 0.7 Å off the site.", "At a charge of 0 the host's own atoms have taken moments in the hybrid, which the runs without spin lack. That can make it far too stable, so these levels and energies can't be trusted."]}, "run_times": {"this_property": ["Our DFT code, r²SCAN DFPT permittivity and Born charges with their ground state (3 atoms, 338 k-points, further k-points of its own for the field's response): 20 s on 4 vCPUs (AMD EPYC).", "Our DFT code, RPA@r²SCAN dielectric matrix at one q-point with its ground state (3 atoms, 16 k-points, 695 empty bands, 150 eV screening cutoff): 8 s on 4 vCPUs (AMD EPYC).", "Our DFT code, DD-RSH-CAM single point, 2 runs (3 atoms, 256 k-points): 26 to 37 s each on 16 vCPUs (AMD EPYC).", "Our DFT code, DD-RSH-CAM's screened stand-in single point with band energies (3 atoms, 256 k-points, bands at 4 k-points): 60 s on 16 vCPUs (AMD EPYC).", "Our DFT code, r²SCAN single point, 2 runs (3 atoms): 6 s (196 k-points) and 7 s (578 k-points) on 4 vCPUs (AMD EPYC).", "Our DFT code, r²SCAN single point with band energies, 3 runs (3 atoms): from 7 s (196 k-points, bands at 95 k-points) to 7 s (256 k-points, bands at 4 k-points) on 4 vCPUs (AMD EPYC), summing to 21 s.", "Our DFT code, HSE06 single point with band energies (3 atoms, 256 k-points, bands at 4 k-points): 49 s on 16 vCPUs (AMD EPYC).", "Our DFT code, r²SCAN DFPT Γ-point phonons, permittivity and Born charges with their ground state (3 atoms, 338 k-points, further k-points of its own for the field's response): 42 s on 4 vCPUs (AMD EPYC).", "pydefect, finite-size charge corrections, 11 runs: 2 to 4 s each on 4 vCPUs, summing to 28 s.", "Its runs, timed or not, include those on the perfect crystal, and the semilocal search for the defect's structures."]}}